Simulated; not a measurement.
{"formula": "Rb3NdY2S6", "space_group": "C2/m", "property": "relaxed structure and formation energy", "method": {"name": "r²SCAN+rVV10", "program": "our DFT code"}, "notes": ["A learned potential took the relaxation's first steps, and DFT finished it. No distortion of lower symmetry was looked for, except any that an order of spins or orbitals brings, so the crystal may be unstable against one.", "The hull is built from a list of measured and predicted phases of these elements, in the same method. Most of those were relaxed by a learned potential and then loosely by DFT, which in a few left the potential's cell as it was.", "A label such as Rb1 counts that element's sites, in the structure's order.", "The formation energy is relative to bcc Rb, double hcp Nd, hcp Y (ferromagnetic in r²SCAN+rVV10, unlike the real metal; the moments lower that metal by about 40 meV per Y atom) and orthorhombic S₈.", "Our list of phases has no other structure of this formula, so none was compared.", "Nd is calculated as trivalent, with its 4f electrons held in the core, so their moment and levels are left out. Its PAW file is pslibrary's, regenerated with an added f projector that was set by agreement with VASP.", "Holding 4f in the core leaves false steps in formation energy from one lanthanide to the next. The energy above the hull mostly cancels these steps. A frozen 4f shell overstates the lanthanides' contraction. In our r²SCAN tests against measured cells, insulators' volumes were typically 2% too large with Pr or Nd and 1 to 2% too small with Dy to Tm, against 0.5% too large with Y, La or Lu.", "The gap in r²SCAN+rVV10 is usually too narrow, but the 4f levels that are left out, above all Pr's and Tb's, can really lie inside a wide gap, and make the real one narrower still."], "values": {"formation_energy_eV_per_atom": -2.162, "energy_above_hull_meV_per_atom": 3, "band_gap_eV": 2.6, "gap_is_direct": false, "least_direct_gap_eV": 2.92, "density_g_per_cm3": 3.86, "volume_Å3_per_atom": 27.66, "magnetic_order_without_4f_moments": "none", "dimensions_of_bonding": 3, "is_polar": false, "nearest_neighbours_Å": {"Y–S": 2.77, "Nd–S": 2.85, "Rb–S": 3.27}, "neighbours": {"Rb1": "6 S (2 at 3.27 and 4 at 3.33 Å) [RbS₆ octahedron, angles 76 to 104°]", "Rb2": "6 S (2 at 3.28, 2 at 3.32 and 2 at 3.33 Å) [RbS₆ octahedron, angles 75 to 105°]", "Nd": "6 S at 2.85 Å [NdS₆ octahedron, angles 85 to 95°]", "Y": "6 S at 2.77 Å [YS₆ octahedron, angles 85 to 94°]", "S1": "2 Y at 2.77 Å, 1 Nd at 2.85 Å and 3 Rb (1 at 3.27 and 2 at 3.32 Å)", "S2": "2 Y at 2.77 Å, 1 Nd at 2.85 Å and 3 Rb (1 at 3.28 and 2 at 3.33 Å)"}, "lowest_mixture_of_other_formulas": [{"formula": "RbYS2", "space_group": "R-3m", "share_of_atoms": 0.667, "formation_energy_eV_per_atom": -2.182, "structure_is_from": "the Materials Project"}, {"formula": "RbNdS2", "space_group": "R-3m", "share_of_atoms": 0.333, "formation_energy_eV_per_atom": -2.133, "structure_is_from": "the Materials Project"}], "energy_above_that_mixture_meV_per_atom": 3}, "structure": {"cell": {"a": 7.094, "b": 12.287, "c": 7.976, "beta": 107.26}, "sites": [["Rb", "2a", 0, 0, 0], ["Rb", "4g", 0, 0.3349, 0], ["Nd", "2d", 0, 0.5, 0.5], ["Y", "4h", 0, 0.1668, 0.5], ["S", "4i", 0.2236, 0, 0.6957], ["S", "8j", 0.2363, 0.3292, 0.6961]], "relaxed_in": "r²SCAN+rVV10", "before_relaxation": {"source": "a calculated one from the Alexandria database", "space_group": "C2/m", "cell": {"a": 7.157, "b": 12.395, "c": 8.064, "beta": 107.21}, "sites": [["Rb", "2a", 0, 0, 0], ["Rb", "4g", 0, 0.3343, 0], ["Nd", "2d", 0, 0.5, 0.5], ["Y", "4h", 0, 0.1667, 0.5], ["S", "4i", 0.2234, 0, 0.6937], ["S", "8j", 0.2353, 0.3294, 0.694]]}}, "notes_on_the_results": {"notes": ["Through its 6 S, Nd shares edges with 6 Y. Through its 6 S, Y shares edges with 3 Nd and 3 Y. That count leaves out Rb.", "No moments survive from a start with parallel spins.", "The band gap is indirect, from Γ to the zone-boundary point k = (0, 1, 0). The least direct gap lies at a point near k = (0.5, 0.36, −0.47). Here k is in the reciprocal axes of the conventional cell."], "on_the_method": {"known_error": "On compounds with a large volume per atom in our tests, it missed measured formation enthalpies by 0.06 eV per atom and volumes by 1.7% on average. Its competing phases and elements may have used any of our builds. Put on one zero, their energies agreed within 0.13 meV per atom in nine of ten, but about one magnetic run in fifty ended in another state."}}, "run_times": {"relaxation_and_ground_state": ["The learned potential PET-OMat, first guess at the structure, which DFT may not use (12 atoms): 9 s on 4 vCPUs (AMD EPYC).", "Our DFT code, r²SCAN+rVV10 single point (12 atoms, 30 k-points, spin-polarised): 31 s on 4 vCPUs (Intel Xeon).", "Our DFT code, r²SCAN+rVV10 single point (12 atoms, 108 k-points): 14 s on 16 vCPUs (Intel Xeon).", "Our DFT code, r²SCAN+rVV10 relaxation (12 atoms, 30 k-points, 4 steps): 10 s on 16 vCPUs (Intel Xeon).", "Our DFT code, r²SCAN+rVV10 single point with band energies, 3 runs (12 atoms, 30 k-points): from 9 s (bands at 69 k-points) to 14 s (bands at 47 k-points) on 16 vCPUs (Intel Xeon), summing to 32 s.", "Together these used 18 vCPU-minutes."]}}